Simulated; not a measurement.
{"reaction": "[Hf(OH)₄(H₂O)₂] + C₂H₄O₃ ⇌ [Hf(C₂H₂O₃)(OH)₂(H₂O)₃] + H₂O", "what": "Exchange of hydroxide, oxide or water for C₂H₄O₃, to give Hf(IV) with 1 × glycolate, at a net charge of 0", "ligand": {"name": "glycolate", "as_a_neutral_molecule": "C₂H₄O₃", "SMILES_without_its_movable_protons,_and_with_its_donors_numbered": "[O-:1]CC([O-:2])=[O:3]"}, "about": "An equilibrium in water at 25 °C and infinite dilution, of the sort that decides what wet etches, cleans and polishes dissolve and keep in solution. A complex here has one central atom, and is given in its lowest form found, with whatever number of bound waters that has. Ions and ligands are crossed to fill series, so many of these species would really precipitate, polymerise or react further, or form too slowly to be seen, and none of that is considered.", "series": ["Exchange of hydroxide, oxide or water for C₂H₄O₃, to give M(IV) with 1 × glycolate, at a net charge of 0", "Exchange of hydroxide, oxide or water for L, with a charge of 0, to give Hf(IV) with 1 × L, at a net charge of 0", "Exchange of hydroxide, oxide or water for C₂H₄O₃, to give Hf(IV) with n × glycolate, at a net charge of 0", "Exchange of hydroxide, oxide or water for C₂H₄O₃, to give Hf(IV) with 1 × glycolate, at a net charge of q"], "method": {"solvent": "There are two models of the water, both inside a continuum. The fuller one gives each solute 12 explicit outer waters, beyond any that are bound to its centre. The other has no outer waters. The continuum has no hydrogen bonds, and hydrates small or highly charged ions too weakly, so without outer waters a reaction that neutralises charge is often too favourable by many powers of ten.", "structures": "The learned potential OrbMol-v2, with a cheap continuum and corrections from DFT, searched the number of bound waters, the donors, the protons' places, the shape and the conformation. The lowest forms were then relaxed in B3LYP-D4 by PySCF, in C-PCM water with SMD's radii, with def2-SVP on H to F, def2-TZVP on heavier atoms (less the main groups' f functions), and diffuse functions on N, chalcogens and halogens. They were ranked by their free energy in ωB97M-V, the main method, less 8 kJ/mol for each bound water, which is our estimate of its gain from outer waters. The lowest was given outer waters, as were any close second and any likely form with one or two more bound waters, which may last only among outer ones. The lowest of those was then taken, by that method and the potential's vibrations, or by DFT's own where those were in doubt. It's used in every method. The model with no outer waters uses the form from which that cluster was begun, which needn't be its own lowest. Except under its clusters, a species is described below as it is with no outer waters.", "outer_waters": "The learned potential searched about 250 arrangements of the outer waters on that form, and B3LYP-D4 relaxed the whole of the likeliest cluster in which the solute keeps its protons and ligands. Its vibrations are from one-sided differences of DFT's forces, less the potential's estimate of their anharmonic error. A solute X has the chemical potential of X(H₂O)₁₂, less that of (H₂O)₁₂ at a twelfth of the liquid's concentration. One minimum so stands for the liquid's many arrangements. Bound waters may come off as it relaxes, which leaves more than 12 outer ones, and those further ones are subtracted at water's own chemical potential. The solute's conformation isn't searched again among the waters, so it may keep an inner hydrogen bond that they would really open. A free ligand, or an ion with only water's ligands, usually has the mean of two or three independent searches. Any CCSD(T) value with outer waters is ωB97M-V's, plus what CCSD(T) changes in the reaction without them, in which each proton is for this counted as H₃O⁺ less H₂O. There is none if a species has another form among the waters.", "free_energies": "All methods share the terms for nuclear motion: a rigid rotor with B3LYP-D4's unscaled harmonic vibrations, from differences of its forces, with Grimme's free-rotor entropy for modes under about 100 cm⁻¹. Small imaginary wavenumbers, which waters' nearly free turns often give, count as real. The terms include the spin's multiplicity and the symmetry number, which for a complex and its clusters is that of its donors on the nearest ideal polyhedron, halved if it's chiral and its ligand isn't. A linear complex has the whole molecule's, if that is larger. Other forms, conformers and orbital degeneracy aren't counted. Solutes are at 1 mol/L, and water is the pure liquid.", "stand_ins": "So it searched again, with a closed-shell element standing in for the centre, for the outer waters of [Hf(OH)₄(H₂O)₂], and for the outer waters of [Hf(C₂H₂O₃)(OH)₂(H₂O)₃]. DFT relaxed both results with the real element, and the second was taken if it was clearly lower or a new form.", "energies": "Final energies are single points by PySCF, in the def2-TZVPD basis with density fitting, in SMD's continuum of water at 25 °C, with SMD18's radii for Br and I and at least 2 Å for each metal. Elements past Kr have def2's scalar-relativistic core potentials, and there is no other relativity, no spin–orbit coupling and no counterpoise correction. The second continuum is C-PCM, with 1.2 times the van der Waals radii (1.32 Å for H, and at least 2.4 Å for metals) and no surface tensions. The values in a vacuum are on the same structures. There most ions with two or more negative charges don't bind their last electrons, which only the basis holds in. CCSD(T) is a composite estimate of its basis limit in a vacuum, with ωB97M-V's solvation energy added: Hartree–Fock in quadruple zeta, MP2's correlation extrapolated from triple and quadruple zeta (both by PySCF), and Psi4's DLPNO-CCSD(T) less its local MP2 in triple zeta, with its normal cut-offs, but for a tight one on pairs and looser ones on triples. The bases are jun-cc-pV(n+d)Z for H, B to F and Al to Cl, cc-pwCVnZ for the d block, and aug-cc-pwCVnZ less its highest diffuse shell for the heavier p block, with core potentials from Cu on. The d block's outer cores and the heavier p block's d shells are correlated, and other cores are frozen. On 14 small reactions of ours, the local approximation was 0.014 eV (0.6% of their mean size) from canonical CCSD(T) on average, and at most 0.04 eV (3%), and bound every complex a little too weakly.", "water": "With outer waters, a water molecule's chemical potential is the step from (H₂O)₁₂ to (H₂O)₁₃, by the means of about 16 searches of each. Without them, it's that of one molecule in the continuum, at 55.34 mol/L.", "properties": "Charges, spins and Wiberg's bond orders are of ωB97M-V's orbitals in SMD, in intrinsic atomic orbitals that are built on the free atoms' Hartree–Fock orbitals. The frontier levels are that calculation's too, where the lowest empty one is often a diffuse state, and the dipole is about the centre of mass.", "tests": "Of 464 species that were searched again with twice the starts, 13 came out over 14 kJ/mol lower with outer waters, which is 2.5 powers of ten in a constant, and 13 as much higher. The largest fall was 25 kJ/mol. Of 925 searches of outer waters on ions that had several, 1 ended over 25 kJ/mol above their middle one, or the lower of two. Such a stray is left out, but wouldn't be noticed in a complex with a ligand, which nearly always has only one. In 189 reactions with no outer waters, ωB97M-V/def2-QZVPPD was 2.9 kJ/mol from the main method on average (4.2% of their free energies' mean size). In 189 reactions with no outer waters, ωB97M-V by Psi4 was 0.9 kJ/mol from the main method on average (1.3% of their free energies' mean size).", "runs": "The runs below include those on rival forms, whose warnings needn't apply to the forms that are used."}, "results": [{"model": "with 12 outer waters", "equation": "[Hf(OH)₄(H₂O)₂] + C₂H₄O₃ ⇌ [Hf(C₂H₂O₃)(OH)₂(H₂O)₃] + H₂O", "known_error": "We found too few measured constants of this sort to check it. As a rough guide, this is the check of our binding constants. Against 553 binding constants that were measured, or follow from measured constants, ωB97M-V's values with 12 outer waters were 2.5 powers of ten off on average (50% of their mean size), with a mean error of +1.8.", "scatter": "Independent searches of one solute's outer waters scatter by about 6 kJ/mol, which here is a standard deviation of about 1.3 in the value.", "log₁₀ K of exchange": {"ωB97M-V": 8.6, "PBE0-D3(BJ)": 6.9, "r²SCAN-D4": 7.4, "CCSD(T)": 8.4}, "agreement": "The 4 methods agree in sign, and span 1.7, or 20% of ωB97M-V's value. They share the structures and the model of the water, whose errors aren't in that spread."}, {"model": "with no outer waters", "equation": "[Hf(OH)₄(H₂O)₂] + C₂H₄O₃ ⇌ [Hf(C₂H₂O₃)(OH)₂(H₂O)₃] + H₂O", "known_error": "We found too few measured constants of this sort to check it. As a rough guide, this is the check of our binding constants. Against 553 binding constants that were measured, or follow from measured constants, ωB97M-V's values with no outer waters were 9.3 powers of ten off on average (185% of their mean size), with a mean error of +9.3.", "log₁₀ K of exchange": {"ωB97M-V": 5.7, "PBE0-D3(BJ)": 5.0, "r²SCAN-D4": 5.7, "LC-ωPBE-D3(BJ)": 5.3, "CCSD(T)": 5.5}, "agreement": "The 5 methods agree in sign, and span 0.7, or 12% of ωB97M-V's value. They share the structures and the model of the water, whose errors aren't in that spread.", "in_another_continuum": {"ωB97M-V in C-PCM": 5.4}}], "free_energy's_parts_kJ_per_mol": {"ωB97M-V energy in a vacuum": -67.1, "ωB97M-V SMD solvation": 6.8, "B3LYP-D4 nuclear motion, with spin and symmetry": 27.7, "total with no outer waters": -32.6, "ωB97M-V change to the model with outer waters": -16.2, "total with 12 outer waters": -48.8}, "species": [{"species": "[Hf(OH)₄(H₂O)₂]", "spin": "singlet", "coordination_number": 6, "shape": "distorted octahedral", "opposite_each_other": ["H₂O and OH", "H₂O and OH", "OH and OH"], "bonds_to_the_centre": [{"donor": "OH", "B3LYP-D4_lengths_Å": [2.021, 2.024, 2.038, 2.04], "ωB97M-V_bond_orders": [0.82, 0.81, 0.76, 0.76]}, {"donor": "H₂O", "B3LYP-D4_lengths_Å": [2.356, 2.368], "ωB97M-V_bond_orders": [0.29, 0.28]}], "ωB97M-V_charges_e": {"Hf": 1.69, "H₂O, on average": 0.17, "OH, on average": -0.51}, "most_positive_proton": {"on": "O", "ωB97M-V_charge_e": 0.435, "B3LYP-D4_bond_length_Å": 0.971}, "ωB97M-V_levels_eV": {"highest filled": -10.552, "lowest empty": 0.599}, "ωB97M-V_dipole_D": 15.72, "ωB97M-V_SMD_solvation_energy_kJ_per_mol": -217.2, "CCSD_T1_diagnostic": 0.015, "B3LYP-D4_zero_point_energy_kJ_per_mol": 253.5, "symmetry_number": 2, "searched": {"relaxations by the learned potential": 264, "constitutions ranked by DFT": 9, "forms that DFT began to relax": 6}, "other_forms": [{"form": "[Hf(OH)₄(H₂O)]", "spin": "singlet", "shape": "trigonal bipyramidal", "donors": {"OH": 4, "H₂O": 1}, "free_energy_above_it_with_no_outer_waters_kJ_per_mol": {"ωB97M-V": 10.7, "PBE0-D3(BJ)": 4.7, "r²SCAN-D4": 11.2, "LC-ωPBE-D3(BJ)": 7.1}}], "its_clusters_with_outer_waters": [{"hydrogen_bonds_given_to_the_outer_waters": 7, "hydrogen_bonds_taken_from_them": 5, "ωB97M-V_charge_on_them_e": 0.03, "B3LYP-D4_bonds_to_the_centre_Å": {"OH": [1.998, 2.036, 2.067, 2.097], "H₂O": [2.283, 2.369]}, "ωB97M-V_chemical_potential_less_that_with_no_outer_waters_kJ_per_mol": -18.2}, {"hydrogen_bonds_given_to_the_outer_waters": 8, "hydrogen_bonds_taken_from_them": 5, "ωB97M-V_charge_on_them_e": 0.0, "B3LYP-D4_bonds_to_the_centre_Å": {"OH": [2.013, 2.021, 2.071, 2.114], "H₂O": [2.293, 2.334]}, "ωB97M-V_chemical_potential_less_that_with_no_outer_waters_kJ_per_mol": -17.4}, {"hydrogen_bonds_given_to_the_outer_waters": 6, "hydrogen_bonds_taken_from_them": 4, "ωB97M-V_charge_on_them_e": 0.13, "B3LYP-D4_bonds_to_the_centre_Å": {"OH": [2.0, 2.057, 2.061, 2.087], "H₂O": [2.28, 2.326]}, "ωB97M-V_chemical_potential_less_that_with_no_outer_waters_kJ_per_mol": -18.5}]}, {"species": "C₂H₄O₃", "spin": "singlet", "the_ligands'_movable_protons_are_on": {"alcohol O": 1, "carboxyl O": 1}, "most_positive_proton": {"on": "O", "ωB97M-V_charge_e": 0.424, "B3LYP-D4_bond_length_Å": 0.982}, "ωB97M-V_most_negative_donor's_charge_e": -0.62, "ωB97M-V_levels_eV": {"highest filled": -10.455, "lowest empty": 0.948}, "ωB97M-V_dipole_D": 5.84, "ωB97M-V_SMD_solvation_energy_kJ_per_mol": -55.4, "CCSD_T1_diagnostic": 0.0144, "B3LYP-D4_zero_point_energy_kJ_per_mol": 174.5, "symmetry_number": 1, "searched": {"relaxations by the learned potential": 132, "constitutions ranked by DFT": 1, "forms that DFT began to relax": 4}, "its_clusters_with_outer_waters": [{"hydrogen_bonds_given_to_the_outer_waters": 2, "hydrogen_bonds_taken_from_them": 3, "ωB97M-V_charge_on_them_e": 0.04, "ωB97M-V_chemical_potential_less_that_with_no_outer_waters_kJ_per_mol": 9.9}, {"hydrogen_bonds_given_to_the_outer_waters": 2, "hydrogen_bonds_taken_from_them": 3, "ωB97M-V_charge_on_them_e": 0.03, "ωB97M-V_chemical_potential_less_that_with_no_outer_waters_kJ_per_mol": 11.9}, {"hydrogen_bonds_given_to_the_outer_waters": 2, "hydrogen_bonds_taken_from_them": 4, "ωB97M-V_charge_on_them_e": 0.0, "ωB97M-V_chemical_potential_less_that_with_no_outer_waters_kJ_per_mol": 14.1}]}, {"species": "[Hf(C₂H₂O₃)(OH)₂(H₂O)₃]", "spin": "singlet", "coordination_number": 7, "shape": "pentagonal bipyramidal", "opposite_each_other": ["H₂O and OH"], "bonds_to_the_centre": [{"donor": "alcohol O of C₂H₂O₃", "B3LYP-D4_lengths_Å": [2.073], "ωB97M-V_bond_orders": [0.69]}, {"donor": "carboxyl O of C₂H₂O₃", "B3LYP-D4_lengths_Å": [2.19], "ωB97M-V_bond_orders": [0.48]}, {"donor": "OH", "B3LYP-D4_lengths_Å": [2.012, 2.06], "ωB97M-V_bond_orders": [0.83, 0.73]}, {"donor": "H₂O", "B3LYP-D4_lengths_Å": [2.312, 2.35, 2.355], "ωB97M-V_bond_orders": [0.31, 0.3, 0.3]}], "ωB97M-V_charges_e": {"Hf": 1.7, "C₂H₂O₃": -1.22, "OH, on average": -0.5, "H₂O, on average": 0.18}, "most_positive_proton": {"on": "O", "ωB97M-V_charge_e": 0.441, "B3LYP-D4_bond_length_Å": 0.971}, "ωB97M-V_levels_eV": {"highest filled": -9.68, "lowest empty": 0.599}, "ωB97M-V_dipole_D": 20.29, "ωB97M-V_SMD_solvation_energy_kJ_per_mol": -235.1, "CCSD_T1_diagnostic": 0.0155, "B3LYP-D4_zero_point_energy_kJ_per_mol": 374.6, "symmetry_number": 0.5, "searched": {"relaxations by the learned potential": 176, "constitutions ranked by DFT": 32, "forms that DFT began to relax": 9}, "other_forms": [{"form": "[Hf(C₂H₃O₃)(OH)₃(H₂O)]", "spin": "singlet", "shape": "octahedral", "donors": {"alcohol OH of C₂H₃O₃": 1, "carboxyl O of C₂H₃O₃": 1, "OH": 3, "H₂O": 1}, "the_ligands'_movable_protons_are_on": {"alcohol O, bound to the centre": 1}, "free_energy_above_it_with_no_outer_waters_kJ_per_mol": {"ωB97M-V": -12.7, "PBE0-D3(BJ)": -17.6, "r²SCAN-D4": -9.7, "LC-ωPBE-D3(BJ)": -19.0}}, {"form": "[Hf(C₂H₂O₃)(OH)₂(H₂O)₂]", "spin": "singlet", "shape": "octahedral", "donors": {"alcohol O of C₂H₂O₃": 1, "carboxyl O of C₂H₂O₃": 1, "OH": 2, "H₂O": 2}, "free_energy_above_it_with_no_outer_waters_kJ_per_mol": {"ωB97M-V": -9.8, "PBE0-D3(BJ)": -16.1, "r²SCAN-D4": -9.3, "LC-ωPBE-D3(BJ)": -15.6}}], "B3LYP-D4_harmonic_wavenumbers_cm⁻¹": "47 67 80 104 118 123 140 155 165 174 185 190 205 211 220 232 249 272 280 296 319 341 346 398 439 448 481 502 504 546 554 568 574 600 617 726 936 1021 1140 1242 1332 1370 1428 1553 1559 1562 1647 2989 3029 3725 3739 3748 3811 3819 3827 3832 3838", "B3LYP-D4_atoms_Å": "Hf 0.000 0.000 0.000; O 0.403 0.619 1.936; C 1.690 0.916 2.382; C 2.706 0.630 1.281; O 2.170 0.232 0.172; O 3.923 0.776 1.452; H 1.969 0.316 3.270; H 1.798 1.980 2.671; O -0.002 -1.984 0.335; O -0.440 2.242 -0.352; O 0.621 0.035 -1.964; O -2.012 0.158 1.204; O -1.885 -0.270 -1.387; H -0.042 -2.632 -0.382; H -0.918 2.743 0.329; H -0.792 2.536 -1.208; H 1.564 0.175 -2.120; H -1.755 0.236 2.139; H -2.642 -0.579 1.151; H -1.607 -0.127 -2.307; H -2.675 0.278 -1.251", "forms_compared_with_outer_waters": {"about": "Each is from its own search, and as DFT left it. Their free energies are by ωB97M-V and the learned potential's vibrations, and are unsure by about 10 kJ/mol. ", "forms": [{"form": "[Hf(C₂H₂O₃)(OH)₂(H₂O)₃]", "spin": "singlet", "shape": "pentagonal bipyramidal", "donors": {"alcohol O of C₂H₂O₃": 1, "carboxyl O of C₂H₂O₃": 1, "OH": 2, "H₂O": 3}, "free_energy_kJ_per_mol": 0}, {"form": "[Hf(C₂H₃O₃)(OH)₃(H₂O)]", "spin": "singlet", "shape": "octahedral", "donors": {"alcohol OH of C₂H₃O₃": 1, "carboxyl O of C₂H₃O₃": 1, "OH": 3, "H₂O": 1}, "the_ligands'_movable_protons_are_on": {"alcohol O, bound to the centre": 1}, "free_energy_kJ_per_mol": 2}, {"form": "[Hf(C₂H₂O₃)(OH)₂(H₂O)₂]", "spin": "singlet", "shape": "octahedral", "donors": {"alcohol O of C₂H₂O₃": 1, "carboxyl O of C₂H₂O₃": 1, "OH": 2, "H₂O": 2}, "free_energy_kJ_per_mol": 4}]}, "its_clusters_with_outer_waters": [{"hydrogen_bonds_given_to_the_outer_waters": 7, "hydrogen_bonds_taken_from_them": 7, "ωB97M-V_charge_on_them_e": -0.06, "B3LYP-D4_bonds_to_the_centre_Å": {"alcohol O of C₂H₂O₃": [2.077], "carboxyl O of C₂H₂O₃": [2.209], "OH": [2.053, 2.096], "H₂O": [2.26, 2.295, 2.325]}, "ωB97M-V_chemical_potential_less_that_with_no_outer_waters_kJ_per_mol": -31.3}], "the_first_cluster's_B3LYP-D4_atoms_Å": "Hf 0.000 0.000 0.000; O 0.509 0.375 1.979; C 1.827 0.451 2.432; C 2.773 0.095 1.298; O 2.202 -0.049 0.158; O 3.996 -0.051 1.490; H 2.012 -0.242 3.273; H 2.089 1.467 2.786; O 0.101 -2.047 -0.117; O -0.753 2.127 0.138; O 0.688 0.649 -1.871; O -1.945 -0.431 1.139; O -1.826 -0.225 -1.421; H 0.416 -2.457 -0.955; H -1.488 2.320 0.776; H -0.975 2.535 -0.735; H 1.641 0.814 -1.909; H -1.944 -0.232 2.106; H -2.273 -1.351 1.013; H -1.664 -0.264 -2.382; H -2.592 0.382 -1.239; O 0.934 -2.998 2.289; H 0.790 -3.956 2.271; H 0.662 -2.682 1.386; O 0.817 -3.053 -2.621; H 0.377 -2.349 -3.155; H 0.337 -3.867 -2.832; O -1.516 0.444 3.670; H -1.411 -0.461 4.052; H -0.665 0.554 3.161; O 5.465 -0.902 -0.683; H 4.909 -0.593 0.074; H 4.826 -1.256 -1.320; O -0.376 -0.835 -3.776; H 0.144 -0.221 -3.183; H -0.252 -0.511 -4.680; O -0.800 2.837 -2.475; H -1.582 2.562 -2.976; H -0.225 2.028 -2.430; O -0.960 -2.213 4.276; H -1.753 -2.688 3.936; H -0.268 -2.412 3.607; O 3.715 -2.780 2.697; H 2.745 -2.823 2.539; H 3.974 -1.904 2.360; O -3.881 1.367 -0.642; H -4.049 2.155 -1.180; H -3.602 1.713 0.231; O -2.266 -3.092 0.538; H -2.790 -3.281 -0.254; H -1.356 -2.832 0.219; O -3.116 -3.546 3.121; H -2.854 -3.415 2.180; H -3.945 -3.053 3.220; O -2.820 2.376 1.871; H -3.057 3.233 2.257; H -2.567 1.804 2.623"}], "run_times": ["a search by a learned potential (OrbMol-v2, with a cheap continuum), with single points by B3LYP-D4 in C-PCM water in PySCF, 3 runs (3 to 18 atoms): 18 to 164 s each on 8 vCPUs (AMD EPYC).", "relaxation of the likeliest forms by B3LYP-D4 in C-PCM water, in PySCF, 2 runs (18 to 24 atoms): 314 to 718 s each on 8 vCPUs (AMD EPYC, Intel Xeon).", "a search by a learned potential (OrbMol-v2, with a cheap continuum), with single points and forces by B3LYP-D4 in C-PCM water in PySCF, 2 runs (21 to 27 atoms): 214 to 905 s each on 8 vCPUs (AMD EPYC).", "relaxation of the likeliest forms by B3LYP-D4 in C-PCM water, in PySCF, 2 runs (3 to 9 atoms): 17 to 101 s each on 4 vCPUs (AMD EPYC).", "vibrations by B3LYP-D4 in C-PCM water, in PySCF, 3 runs (3 to 12 atoms): 5 to 464 s each on 4 vCPUs (AMD EPYC).", "def2-TZVPD single points in PySCF, in four functionals in SMD water, and in ωB97M-V also in C-PCM and a vacuum, 13 runs (3 to 21 atoms): 11 to 721 s each on 4 vCPUs (AMD EPYC).", "vibrations by B3LYP-D4 in C-PCM water, in PySCF, 4 runs (15 to 21 atoms): 211 to 758 s each on 16 vCPUs (AMD EPYC, Intel Xeon).", "a search for forms with more bound waters by a learned potential (OrbMol-v2, with a cheap continuum), with single points by B3LYP-D4 in C-PCM water in PySCF, 2 runs (21 to 24 atoms): 96 to 155 s each on 8 vCPUs (AMD EPYC).", "a search of outer waters by a learned potential (OrbMol-v2, with a cheap continuum), 9 runs (45 to 57 atoms): 575 to 1,050 s each on 32 vCPUs (AMD EPYC, Intel Xeon).", "relaxation with outer waters by B3LYP-D4 in C-PCM water, in PySCF, 15 runs (45 to 57 atoms): 409 to 2,666 s each on 16 vCPUs (AMD EPYC, Intel Xeon).", "a search of outer waters by a learned potential (OrbMol-v2, with a cheap continuum), with a closed-shell stand-in for the centre, 6 runs (51 to 57 atoms): 645 to 1,653 s each on 32 vCPUs (AMD EPYC, Intel Xeon).", "vibrations with outer waters by B3LYP-D4 in C-PCM water, in PySCF, 12 runs (45 to 57 atoms): 1,393 to 3,042 s each on 32 vCPUs (AMD EPYC, Intel Xeon).", "def2-TZVPD single points in PySCF, in three functionals in SMD water, 6 runs (45 to 51 atoms): 509 to 1,152 s each on 16 vCPUs (AMD EPYC, Intel Xeon).", "def2-TZVPD single points in PySCF, in three functionals in SMD water, 3 runs (54 to 57 atoms): 640 to 795 s each on 32 vCPUs (AMD EPYC, Intel Xeon)."]}